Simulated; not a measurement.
{"formula": "BaSiTe3", "space_group": "P-1", "property": "Seebeck coefficient against doping and temperature", "of": {"carriers": "electrons"}, "method": {"name": "Boltzmann equation at a constant relaxation time, on r²SCAN's bands with spin–orbit coupling and without rVV10", "program": "The DFT code and BoltzTraP2 26.3.1", "known_error": "In our only tests with gaps over 1 eV in r²SCAN, on three oxides and TiCoSb, whose gaps reach 2.2 eV, it fell short of all 14 measured coefficients, typically by a third."}, "notes": ["BoltzTraP2 interpolated the bands from 594 k-points that symmetry leaves distinct, and misses further points near the edges by about 1 meV.", "Each mass is that of one parabolic band with as many electrons and the same conductivity or Seebeck coefficient. Those are of the electrons alone, and count the undoped crystal's own among them.", "The values without an axis are for grains of all orientations side by side. In so low a symmetry the axes are the conductivity's principal ones, which are found anew at each doping and temperature.", "While one sign of carrier conducts, the coefficient depends on how the relaxation time changes with energy, and not on its length. The second set of values has scattering in proportion to the density of states, which in doped crystals missed measurements by more, nearly always falling short, and sometimes had the wrong sign.", "The highest power factor is sought among the dopings of 10¹⁷ to 10²¹ per cm³ that give the coefficient the carriers' own sign, and leave the Fermi level within 0.5 eV of the gap.", "Doping only moves the Fermi level in the static crystal's bands, which is crude at 10²¹ per cm³. Phonon drag and polarons are left out, and whether the crystal can be so doped or so heated isn't calculated.", "The remaining notes are on the crystal's structure and ground state.", "Without spin–orbit coupling, a narrow gap in r²SCAN+rVV10 of a compound of Sb, Te, Hg or Tl can be too wide as well as too narrow.", "With spin–orbit coupling a gap in r²SCAN+rVV10 is usually too narrow, so it needn't be nearer the real one than the gap without."], "caution": "Some of these results are doubtful; see the notes after them.", "values": {"net_doping_per_cm3": [1e+18, 1e+19, 1e+20, 1e+21], "seebeck_coefficient_microvolt_per_K": {"300 K": [-593, -397, -215, -55], "600 K": [-679, -480, -284, -93], "900 K": [-616, -514, -317, -120]}, "seebeck_coefficient_with_scattering_by_density_of_states_microvolt_per_K": {"300 K": [-505, -310, -148, -54], "600 K": [-635, -438, -250, -94], "900 K": [-564, -492, -299, -117]}, "seebeck_coefficient_by_axis_microvolt_per_K": {"best conducting": {"300 K": [-591, -395, -210, -51], "600 K": [-671, -473, -276, -88], "900 K": [-595, -506, -310, -114]}, "second": {"300 K": [-600, -405, -233, -64], "600 K": [-699, -500, -304, -103], "900 K": [-655, -531, -333, -130]}, "third": {"300 K": [-593, -397, -214, -54], "600 K": [-677, -479, -283, -93], "900 K": [-626, -513, -316, -119]}}, "conductivity_over_relaxation_time_1e18_per_ohm_m_s": {"300 K": [0.026, 0.26, 2.6, 25], "600 K": [0.025, 0.25, 2.5, 24], "900 K": [0.027, 0.24, 2.4, 23]}, "conductivity_over_relaxation_time_by_axis_1e18_per_ohm_m_s": {"best conducting": {"300 K": [0.047, 0.47, 4.7, 40], "600 K": [0.043, 0.43, 4.3, 38], "900 K": [0.046, 0.4, 4.0, 36]}, "second": {"300 K": [0.016, 0.16, 1.6, 21], "600 K": [0.018, 0.18, 1.8, 20], "900 K": [0.021, 0.19, 1.9, 19]}, "third": {"300 K": [0.015, 0.15, 1.5, 14], "600 K": [0.015, 0.14, 1.4, 13], "900 K": [0.016, 0.14, 1.4, 13]}}, "undoped_seebeck_coefficient_microvolt_per_K": {"600 K": 95, "900 K": -30}, "undoped_seebeck_coefficient_with_scattering_by_density_of_states_microvolt_per_K": {"600 K": 383, "900 K": 81}, "undoped_seebeck_coefficient_by_axis_microvolt_per_K": {"best conducting": {"600 K": 233, "900 K": 65}, "second": {"600 K": 100, "900 K": -48}, "third": {"600 K": -589, "900 K": -392}}, "undoped_conductivity_over_relaxation_time_1e18_per_ohm_m_s": {"600 K": 0.0002, "900 K": 0.013}, "undoped_conductivity_over_relaxation_time_by_axis_1e18_per_ohm_m_s": {"best conducting": {"600 K": 0.00038, "900 K": 0.023}, "second": {"600 K": 0.00014, "900 K": 0.0091}, "third": {"600 K": 7.8e-05, "900 K": 0.0056}}, "undoped_carriers_of_each_sign_per_cm3": {"600 K": 3600000000000000.0, "900 K": 2.7e+17}, "fermi_level_above_the_conduction_band_bottom_eV": {"300 K": [-0.11, -0.04, 0.02, 0.16], "600 K": [-0.27, -0.15, -0.03, 0.16], "900 K": [-0.46, -0.28, -0.1, 0.15]}, "conductivity_mass_in_electron_masses": {"300 K": [1.1, 1.1, 1.1, 1.1], "600 K": [1.1, 1.1, 1.1, 1.2], "900 K": [1.2, 1.2, 1.2, 1.2]}, "seebeck_mass_in_electron_masses": {"300 K": [2.2, 2.2, 2.4, 1.9], "600 K": [2.1, 2.1, 2.1, 1.7], "900 K": [1.8, 1.8, 1.8, 1.5]}, "highest_power_factor_over_relaxation_time_1e10_W_per_m_K2_s": {"300 K": 14, "600 K": 28, "900 K": 38}, "doping_at_that_power_factor_per_cm3": {"300 K": 3e+20, "600 K": 4e+20, "900 K": 5e+20}, "seebeck_coefficient_at_that_power_factor_microvolt_per_K": {"300 K": -144, "600 K": -168, "900 K": -179}, "gap_of_these_bands_eV": 1.1}, "structure": {"cell": {"a": 5.687, "b": 7.865, "c": 8.111, "alpha": 79.79, "beta": 86.97, "gamma": 88.45}, "sites": [["Ba", "2i", 0.2344, 0.1646, 0.182], ["Si", "2i", 0.0003, 0.3271, 0.6556], ["Te", "2i", 0.2243, 0.608, 0.615], ["Te", "2i", 0.2399, 0.7026, 0.0779], ["Te", "2i", 0.2644, 0.0784, 0.6337]], "relaxed_in": "r²SCAN+rVV10", "starting_structure": "a calculated one from the Alexandria database"}, "ground_state": {"method": "r²SCAN+rVV10", "program": "dft", "energy_above_hull_meV_per_atom": 65, "magnetic_order": "none"}, "notes_on_the_results": {"notes": ["The undoped crystal's own electrons and holes change the coefficient by 10 μV/K or more up to 10¹⁸ per cm³ at 900 K, and the second set's often at heavier doping and lower temperature too. Those values hang on the gap, and on giving electrons and holes the same relaxation time. r²SCAN usually makes a gap too narrow. HSE06 gives these bands a gap of 1.43 eV.", "The bands have a gap of 1.10 eV, against a gap of 1.21 eV without spin–orbit coupling.", "Within 0.3 eV of their bottom, the conduction bands have minima at Γ (one valley) and at the zone-boundary point k = (0, 0.5, 0) (one valley, 0.06 eV higher). Here k is in the reciprocal axes of the conventional cell. Valleys with a barrier of under 15 meV between them count as one.", "The undoped values hang on the gap, and the coefficient above all on the assumption that electrons and holes have the same relaxation time. At 900 K the two sets disagree even in its sign, so the bands alone don't settle it. At 600 K they hold only for a perfect crystal, since a real one's defects can outnumber so few carriers. At 600 K the coefficient can be tens of μV/K off, since the sums count no state over 18 kT from the Fermi level. At 300 K the gap is too wide for the sums to give them."]}, "run_times": {"this_property": ["r²SCAN single point (10 atoms, 36 k-points): 12 s on 4 vCPUs (AMD EPYC).", "r²SCAN single point (10 atoms, 120 k-points): 10 s on 16 vCPUs (AMD EPYC).", "r²SCAN single point with band energies (10 atoms, 36 k-points, bands at 124 k-points): 10 s on 16 vCPUs (AMD EPYC).", "r²SCAN single point with band energies, 2 runs (10 atoms, 36 k-points): 14 s (bands at 15 k-points) and 23 s (bands at 30 k-points) on 4 vCPUs (AMD EPYC).", "r²SCAN+SOC single point with band energies, 3 runs (10 atoms, 36 k-points): from 29 s (bands at 61 k-points) to 1.7 min (bands at 291 k-points) on 16 vCPUs (AMD EPYC), summing to 3.7 min.", "BoltzTraP2, band interpolation and Boltzmann transport (10 atoms, 10 bands, 594 irreducible k-points): 6 s on 4 vCPUs (Intel Xeon).", "BoltzTraP2, band interpolation and search for valleys (10 atoms, 10 bands, 594 irreducible k-points): 4 s on 4 vCPUs (Intel Xeon).", "Together these used 68 vCPU-minutes."]}}